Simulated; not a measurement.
{"formula": "CrTaF6", "space_group": "I4/mmm", "property": "surface energy and band edges", "of": {"face": "(1 0 1)", "terminations": ["2 F, with F at 0.15 Å beneath it as cut", "Cr, with 2 F at 1.17 Å beneath it as cut"]}, "method": {"name": "r²SCAN on a slab, with HSE06 for the band edges that are marked so", "program": "dft", "known_error": "Magnets with a gap are untested, and on ten faces of other crystals ionisation energies were on average 0.8 eV too low in r²SCAN and 0.4 eV off in HSE06, and up to 1.7 and 1.1 too low."}, "notes": ["The slab was started in the crystal's magnetic order, and no other was tried at the face.", "The moments are sizes, for each element's outermost atoms, however deep those lie. Each is within a sphere whose radius is about 0.4 of its atom's shortest bond, so a change in that bond at the face changes the value by that alone.", "The cut breaks 10.3 Cr–F (1.97 to 2.40 Å) bonds per nm², for the two new faces together.", "The slab's two sides differ, so its energy and stress are their means, and any pair of numbers is in the order of the terminations.", "The slab's atoms weren't shaken in DFT, so any distortion that orders the orbitals at the face may have been missed. In our tests with a U on six faces whose ions have a choice of orbitals, shaking lowered two surface energies, by 12 and 23%.", "The slab is bare and stoichiometric. A learned potential (PET-OMat) chose its cut and starting positions, from which r²SCAN relaxed it, with its middle held. A reconstruction may have been missed.", "The values leave out spin–orbit coupling.", "The remaining notes are on the crystal's structure and ground state.", "The magnetic orders were compared without spin–orbit coupling, which is strong on Ta, and can change which is lowest.", "r²SCAN can choose the wrong magnetic order, or give one to a crystal that really has none.", "r²SCAN puts the magnetic metals Cr, Fe and Co too low in energy beside many of their compounds, so this crystal's energy above the hull may be too high."], "caution": "Some of these results are doubtful; see the notes after them.", "structure": {"cell": {"a": 5.647, "c": 8.63}, "sites": [["Cr", "2a", 0, 0, 0], ["Ta", "2b", 0, 0, 0.5], ["F", "4e", 0, 0, 0.2784], ["F", "8h", 0.2471, 0.2471, 0]], "relaxed_in": "r²SCAN", "starting_structure": "a calculated one from the Alexandria database", "slab": {"atoms": 80, "thickness_A": 23.6, "surface_cell": {"a": 5.65, "b": 10.31, "gamma": 90.0}}}, "values": {"mean_surface_energy_J_per_m2": 0.35, "ionisation_energy_eV": [4.76, 4.15], "electron_affinity_eV": [4.23, 3.63], "ionisation_energy_hse06_eV": [5.6, 5.12], "electron_affinity_hse06_eV": [3.3, 2.82], "mean_tensile_surface_stress_averaged_over_directions_N_per_m": 0.4, "outer_atoms_move_out_from_slab_middle_A": [{"F": -0.13}, {"Cr": -1.41}], "moment_within_spheres_of_topmost_atoms_μB": [{"Ta": 0.0, "Cr": 3.09}, {"Ta": 0.33, "Cr": 3.44}], "their_moment_within_spheres_in_the_crystal_μB": [{"Ta": 0.38, "Cr": 3.09}, {"Ta": 0.38, "Cr": 3.09}]}, "ground_state": {"method": "r²SCAN", "program": "dft", "energy_above_hull_meV_per_atom": 108, "magnetic_order": "antiferromagnetic", "kind_of_order_is_decided_in_this_method": false}, "notes_on_the_results": {"notes": ["Relaxing moves Cr atoms by up to 1.5 Å, so the values are of a face that has rearranged, and may no longer end as it was cut.", "Relaxed in a learned potential, the crystal itself gains a little by distorting, which may have lowered this surface energy by up to 0.03 J/m².", "In r²SCAN+U (U = 1 eV on Cr) the crystal has a gap of 0.23 eV. Here it's relaxed and cut without the U, which our slabs keep only for closed shells, or for magnets with a clear gap. The slab's d or f electrons may still have settled in other orbitals than the crystal's, which isn't checked directly.", "Another cut of this face, which the learned potential puts about as low or lower, wasn't calculated to the end or failed a check.", "The remaining notes are on the crystal's structure and ground state.", "The crystal's relaxation began in space group Fm-3m with 8 atoms in the primitive cell, and didn't keep that symmetry.", "The magnetic order is undecided, since the states that were compared may fill their orbitals differently.", "Against the structure on which the magnetic orders were first compared, the lowest one's relaxation strains the crystal by up to 5.0% and shifts atoms by up to 0.17 Å.", "Without a U, the gap in r²SCAN of a compound with moments on an open d shell can be several times too narrow."]}, "run_times": {"this_property": ["The learned potential PET-OMat, first guess at the structure, which DFT may not use (16 atoms): 12 s on 4 vCPUs (AMD EPYC).", "The learned potential PET-OMat, screening and relaxations of candidate slabs, 3 runs (at most 96 atoms): from 2.7 min (1 face) to 13 min (12 faces) on 16 vCPUs (AMD EPYC), summing to 20 min.", "r²SCAN relaxation in a fixed cell, 12 runs (spin-polarised, cell with vacuum): from 36 s (32 atoms, 16 k-points, 6 steps) to 24 min (96 atoms, 20 k-points, 11 steps) on 16 vCPUs, summing to 84 min.", "r²SCAN single point, 18 runs (spin-polarised): from 16 s (32 atoms, 25 k-points, cell with vacuum) to 8.4 min (64 atoms, 35 k-points, cell with vacuum) on 16 vCPUs, summing to 52 min.", "r²SCAN single point, 4 runs (spin-polarised): from 14 s (16 atoms, 100 k-points) to 39 s (32 atoms, 9 k-points, cell with vacuum) on 4 vCPUs (Intel Xeon), summing to 1.8 min.", "r²SCAN single point with band energies, 5 runs (spin-polarised, cell with vacuum): from 30 s (48 atoms, 25 k-points, bands at 17 k-points) to 13 min (80 atoms, 60 k-points, bands at 18 k-points) on 16 vCPUs, summing to 30 min.", "r²SCAN single point with band energies, 2 runs (16 atoms, bands at 1 k-point, spin-polarised): 11 s (32 k-points) and 14 s (64 k-points) on 4 vCPUs (Intel Xeon).", "HSE06 single point with band energies (16 atoms, 32 k-points, bands at 1 k-point, spin-polarised): 21 s on 16 vCPUs (Intel Xeon).", "HSE06 single point, 4 runs (spin-polarised, cell with vacuum): from 3.0 min (32 atoms, 9 k-points) to 7.5 min (64 atoms, 6 k-points) on 16 vCPUs, summing to 20 min.", "HSE06 single point (64 atoms, 6 k-points, spin-polarised, cell with vacuum): 8.2 min on 32 vCPUs (Intel Xeon).", "Together these used 60 vCPU-hours.", "These runs were for 5 cuts of its faces together."]}}